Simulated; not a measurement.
{"formula": "Sc14ZrNb", "space_group": "Amm2", "property": "altermagnetism and spin splitting", "method": {"name": "r²SCAN", "program": "dft", "known_error": "Its classing of a given order agreed with a second analysis for all 137 antiferromagnets in our tests, so it is as sure as the calculated order and structure."}, "notes": ["The remaining notes are on the crystal's structure and ground state.", "r²SCAN can give a metal moments that are too large, or that the real one lacks, and can choose the wrong order."], "values": {"is_altermagnet": false, "largest_spin_moment_within_a_sphere_μB": 0.62}, "structure": {"cell": {"a": 9.92, "b": 7.819, "c": 9.976}, "sites": [["Sc", "2a", 0, 0, 0], ["Sc", "2a", 0, 0, 0.4489], ["Sc", "4c", 0.228, 0, 0.2234], ["Sc", "4c", 0.2773, 0, 0.6646], ["Sc", "4d", 0, 0.2051, 0.7234], ["Sc", "4e", 0.5, 0.2072, 0.1682], ["Sc", "8f", 0.2678, 0.21, 0.9365], ["Zr", "2b", 0.5, 0, 0.4452], ["Nb", "2b", 0.5, 0, 0.872]], "relaxed_in": "r²SCAN", "starting_structure": "a calculated one from the Alexandria database"}, "ground_state": {"method": "r²SCAN", "program": "dft", "energy_above_hull_meV_per_atom": 79, "magnetic_order": "antiferromagnetic"}, "notes_on_the_results": {"notes": ["In the calculated order, spins are parallel out to 3.19 Å, and opposed in all of the Sc3–Zr pairs at 3.49 Å and in all of the Sc1–Sc2 pairs at 3.94 Å. An element's sites are numbered as they come in the structure. The real crystal's pattern can be another.", "It isn't an altermagnet, since a translation takes one spin's atoms to the other's, which makes the two spins' bands the same at every k-point. None of the orders that were searched is one."]}}